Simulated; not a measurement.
{"formula": "ZnBeTe2", "space_group": "Cm", "property": "spin–orbit splittings at the band edges", "method": {"name": "r²SCAN with spin–orbit coupling", "program": "dft", "known_error": "In our tests on 11 semiconductors with no atom heavier than tellurium, r²SCAN's split-off energies were typically 5% under the measured ones (in Carrier and Wei, arXiv:cond-mat/0403409), while its gaps are usually too narrow, and its spin splittings have had only one test against measurement (Sakano et al., arXiv:1205.3005)."}, "notes": ["The bands, and so the gap, were made self-consistent with spin–orbit coupling, with no atom moved.", "Coordinates of k are in the reciprocal axes of the conventional cell.", "The remaining notes are on the crystal's structure and ground state.", "The gap in r²SCAN+rVV10 is typically 20 to 30% too narrow, by our tests.", "With spin–orbit coupling a gap in r²SCAN+rVV10 is usually too narrow, so it needn't be nearer the real one than the gap without."], "values": {"r²SCAN_gap_without_the_coupling_eV": 2.35, "r²SCAN_gap_with_the_coupling_eV": 2.1, "valence_top_at": "Γ", "conduction_bottom_at": "near k = (0.7, 0.47, −0.52)", "valence_spin_splitting_meV": 0, "valence_spin_splitting_coefficient_α_eV_Å": 0.22, "conduction_spin_splitting_meV": 14}, "structure": {"cell": {"a": 13.708, "b": 4.135, "c": 7.194, "beta": 99.76}, "sites": [["Zn", "2a", 0, 0, 0], ["Zn", "2a", 0.2452, 0, 0.7389], ["Be", "2a", 0.4945, 0, 0.4875], ["Be", "2a", 0.7491, 0, 0.249], ["Te", "2a", 0.1941, 0, 0.074], ["Te", "2a", 0.439, 0, 0.7916], ["Te", "2a", 0.6757, 0, 0.5368], ["Te", "2a", 0.9306, 0, 0.3193]], "relaxed_in": "r²SCAN+rVV10", "starting_structure": "a calculated one from the Alexandria database"}, "ground_state": {"method": "r²SCAN+rVV10", "program": "dft", "energy_above_hull_meV_per_atom": 12, "magnetic_order": "none"}, "notes_on_the_results": {"notes": ["Without the coupling, the valence edge at Γ has three levels within 115 meV. With it, the second pair of levels there lies 72 meV lower than the first, and the third 930 meV lower. The closest fit to one threefold level has a split-off energy of 890 meV. That doesn't count as a value, since without the coupling another level lies 832 meV lower, and the coupling here may be strong enough to mingle the two.", "Without the coupling, the conduction edge isn't a threefold level that lies clear of the other bands, so it gets no split-off energy.", "Spins at the valence edge: the band's two branches lie within 1 meV of each other. Near Γ they part by 2αk, with a linear coefficient α of 0.22 eV Å along [0 1 0] and next to nothing across it. The spins keep mostly to one axis, along [3 0 1]. Their component along it makes up 99% of their squared length, with each direction of k weighted by its splitting squared. Rashba's pattern makes up 60% of the spins' squared length, with the same weights.", "Spins at the conduction edge: the band's two branches lie 14 meV apart. The edge lies 0.102 Å⁻¹ from the zone-boundary point k = (0.5, 0.5, −0.5), where time reversal makes them meet, and 24 meV lower than the band there. That is more than the splitting, so the edge has been moved by something else, and no linear coefficient describes it. Close to that point the band's branches part by 2αk, with α of 0.23 eV Å roughly along [0 2 −1] and 0.08 across it, which doesn't count as the edge's."]}, "run_times": {"this_property": ["r²SCAN single point, 2 runs (8 atoms): 8 s (60 k-points) and 15 s (192 k-points) on 4 vCPUs (AMD EPYC).", "r²SCAN single point with band energies, 4 runs (8 atoms, 60 k-points): from 8 s (bands at 9 k-points) to 19 s (bands at 108 k-points) on 4 vCPUs (AMD EPYC), summing to 57 s.", "r²SCAN+SOC single point with band energies (8 atoms, 60 k-points, with a search for the band edges over many further k-points): 31 s on 16 vCPUs (AMD EPYC).", "Together these used 14 vCPU-minutes."]}}